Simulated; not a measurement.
{"formula": "Rb3NiO3", "space_group": "C2/m", "property": "orbital make-up of the electronic states", "method": {"name": "r²SCAN+U (U = 2.4 eV on Ni), with Löwdin's projections of the states", "program": "our DFT code", "known_error": "In our tests on eleven compounds of Cr to Ni, VASP's U, which acts on other orbitals than our DFT code's, gave the d states 1 to 9 points more of the valence edge, in one made the lowest empty state another band's, and moved the d states' centre up by up to 0.4 eV and the anion's p down by up to 0.6 in the five where those were compared, while another choice of orbitals often changes a share by 10 to 60% of itself."}, "notes": ["Our DFT code projects the states on free atoms' orbitals, made orthogonal by Löwdin's method, and our own script averages over energy, so counts and shares are approximate.", "A shell's centre is the mean energy of the middle 80% of its filled states, over all its element's atoms, and its marks are the means around their 10% and 90% points. Its count includes its share of the bonds, so a formally empty shell has one too.", "What a shell has below the lowest energy that is counted, as in the 2s bands of N, O and F, is left out, so its count can be short.", "Energies are from the valence-band top, and states are counted down to −12 eV, or −17 for Rb 4p. A shell may have gaps between its marks, so its centre is a mean and needn't be a level. Weight in a distant band can pull a mark far out, and the centre too.", "The U lowers the filled states of the shell that it acts on and raises the empty ones, so these figures depend on its size.", "The shares of the highest filled and the lowest empty state are means over any states that are degenerate with them. Those within 0.3 eV can differ, since a flatter band nearby can outweigh that state.", "The rest of the states lies in shells that aren't named, such as most elements' outer s, or in no orbital, as between the atoms. Most metals' empty p shells aren't projected on, so their neighbours' counts and shares take in part of that weight.", "These states are calculated without spin–orbit coupling, which would split Rb 4p.", "The remaining notes are on the crystal's structure and ground state.", "In our tests on oxides, the gap in r²SCAN with a U missed measured ones by 0.5 eV on average, and was about as often too wide as too narrow.", "r²SCAN+U can choose the wrong magnetic order, or give one to a crystal that really has none."], "caution": "The crystal's structure or ground state is in some doubt; see the notes after the results.", "values": {"filled_shells": {"Rb 4p": {"electrons_per_atom": 5.9, "centre_eV": -10.76, "lower_mark_eV": -11.4, "upper_mark_eV": -10.2}, "Ni 3d": {"electrons_per_atom": 8.0, "centre_eV": -3.93, "lower_mark_eV": -5.8, "upper_mark_eV": -0.8}, "O 2p": {"electrons_per_atom": 5.2, "centre_eV": -1.72, "lower_mark_eV": -4.0, "upper_mark_eV": -0.4}}, "shares_within_0.3_eV_of_the_valence_band_top_percent": {"O 2p": 74, "Ni 3d": 22, "the rest": 5}, "shares_within_0.3_eV_of_the_conduction_band_bottom_percent": {"Ni 3d": 59, "O 2p": 33, "the rest": 8}, "shares_of_the_highest_filled_state_percent": {"O 2p": 71, "Ni 3d": 25, "the rest": 4}, "shares_of_the_lowest_empty_state_percent": {"Ni 3d": 60, "O 2p": 29, "the rest": 11}}, "structure": {"cell": {"a": 7.482, "b": 11.328, "c": 6.682, "beta": 103.17}, "sites": [["Rb", "4g", 0, 0.1846, 0], ["Rb", "4h", 0, 0.2581, 0.5], ["Rb", "4i", 0.3742, 0, 0.1597], ["Ni", "4i", 0.1688, 0, 0.6455], ["O", "4i", 0.0905, 0, 0.3495], ["O", "8j", 0.2132, 0.3682, 0.2337]], "relaxed_in": "r²SCAN+U (U = 2.4 eV on Ni)", "starting_structure": "a guess, made by putting other elements into another crystal's structure, and relaxing or resizing it with learned potentials"}, "ground_state": {"method": "r²SCAN+U", "program": "our DFT code", "energy_above_hull_meV_per_atom": 0, "magnetic_order": "antiferromagnetic"}, "notes_on_the_results": {"notes": ["The highest energy at which Rb 4p holds most of the states is −10.06 eV, and the next band begins 4.15 eV above that.", "The remaining notes are on the crystal's structure and ground state.", "The electrons with a U may settle in several states, and this is the lowest that a search found in this cell."]}, "run_times": {"this_property": ["Our DFT code, r²SCAN+U single point with density of states (28 atoms, 48 k-points, 405-point k-mesh for the density of states, spin-polarised): 70 s on 16 vCPUs (AMD EPYC)."]}}